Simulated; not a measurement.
{"material": "amorphous Ta₀.₆Ge₀.₄O₂.₃ on Ge₇Sn", "family": "amorphous insulators on silicon, germanium and other cubic channels", "design": {"channel": "Ge7Sn", "host": "Ta", "guest": "Ge", "share": 0.4, "nitrogen": 0}, "what": "one cell of amorphous Ta₀.₆Ge₀.₄O₂.₃", "formula": "Ta18Ge12O69", "method": "Quenched from the melt with the learned potential PET-MAD, which also gave the vibrations, and relaxed with its cell in r²SCAN (our DFT code). The gap with vibrations is from one snapshot, so its difference from the gap at rest is noisy. A gap is at Γ. It passes over one filled level for every 20 anions, and up to as many empty ones that are spread over fewer than ten atoms. The optical permittivity is from r²SCAN in VASP.", "check_against_measurements": {"summary": "This method failed its check, against internal photoemission from one group on 12 channels and photoemission from seven groups on silicon. Between channels, a change in the insulator's conduction edge over the channel's valence edge was 0.68 eV off (root mean square), where 0.5 was allowed and predicting no change gives 0.70. A change of insulator was 0.69 eV off for electrons, against 0.64, and 0.87 for holes, against 0.92. Without silica, both were about twice as far off as predicting no change. Against internal photoemission, the conduction edges of insulators other than silica lay 0.5 eV too low on silicon, on average, and 0.5 eV too high on germanium. Barriers for holes were 0.7 eV too high on average, and Al₂O₃'s and HfO₂'s on silicon 0.9 to 2.3 eV too high. Nine of the alloy channels weren't compared, SiGe among them. The channel's gap, which the barrier for electrons subtracts, is unchecked, as are the density, the permittivity and the bonds.", "properties": {}}, "caveats": ["By our own rule, a cell is partly crystallised if its cations' strongest Bragg peak is over half a perfect crystal's. Glassy ones have 0.15 to 0.4 of it, and some lie between.", "The hybrid's gaps of these glasses can miss those of real films by about 2 eV either way. Silica's is 9.9 eV against a measured 8.9 (Afanas'ev and Stesmans, 2000)."], "quench_ps": 14.4, "partly_crystallised": false, "density_g_cm3": 5.662, "optical_permittivity_zz": 3.356, "gap_ev": {"r2scan": 4.141, "hse06": 5.271, "dielectric_dependent_pbe0": 6.51, "dielectric_dependent_pbe0_with_vibrations": 6.119}, "cations": {"Ge": {"anions_around": 4.167, "median_bond_angstrom": 1.751}, "Ta": {"anions_around": 5.222, "median_bond_angstrom": 1.927}}, "largest_force_left_ev_angstrom": 0.032, "structure_from_learned_potential": {"lattice_angstrom": [[11.495, 0.0, 0.0], [0.0, 11.495, 0.0], [0.0, 0.0, 11.495]], "sites_fractional": [["O", 0.8877, 0.7084, 0.4014], ["Ge", 0.7355, 0.9651, 0.5745], ["Ta", 0.1634, 0.6597, 0.4886], ["Ge", 0.6148, 0.6809, 0.2924], ["O", 0.8293, 0.9724, 0.3201], ["O", 0.9667, 0.8464, 0.2197], ["O", 0.2797, 0.5178, 0.4902], ["Ge", 0.1798, 0.0495, 0.4291], ["Ge", 0.5501, 0.2905, 0.5089], ["O", 0.1056, 0.5142, 0.0317], ["O", 0.1878, 0.7743, 0.1936], ["O", 0.6489, 0.8605, 0.6443], ["Ta", 0.3658, 0.1203, 0.0584], ["Ta", 0.1122, 0.6253, 0.9172], ["O", 0.9552, 0.5728, 0.1861], ["O", 0.9012, 0.1432, 0.1229], ["O", 0.4481, 0.2406, 0.9929], ["O", 0.7761, 0.3647, 0.7251], ["Ta", 0.3225, 0.8425, 0.2688], ["O", 0.3945, 0.8586, 0.7876], ["Ta", 0.869, 0.4719, 0.8336], ["Ge", 0.8954, 0.5801, 0.4786], ["O", 0.7904, 0.5693, 0.5874], ["O", 0.7846, 0.1873, 0.8972], ["O", 0.773, 0.0622, 0.6874], ["O", 0.332, 0.9938, 0.9585], ["O", 0.2135, 0.1628, 0.047], ["O", 0.3882, 0.8271, 0.1196], ["O", 0.1726, 0.5185, 0.8038], ["Ta", 0.8047, 0.5192, 0.1517], ["O", 0.02, 0.7381, 0.0024], ["O", 0.7121, 0.7351, 0.9418], ["Ta", 0.9454, 0.8695, 0.3867], ["O", 0.73, 0.5827, 0.2879], ["O", 0.796, 0.964, 0.0135], ["O", 0.5461, 0.6415, 0.6309], ["O", 0.5387, 0.4117, 0.7178], ["Ta", 0.3916, 0.8138, 0.9487], ["O", 0.8444, 0.46, 0.9889], ["O", 0.0321, 0.5908, 0.5521], ["O", 0.6033, 0.4326, 0.4983], ["O", 0.6752, 0.0979, 0.2205], ["Ta", 0.1521, 0.0514, 0.9121], ["O", 0.2092, 0.2008, 0.425], ["O", 0.6506, 0.2174, 0.5892], ["O", 0.1694, 0.1953, 0.8218], ["Ge", 0.5513, 0.7797, 0.5618], ["O", 0.8876, 0.2045, 0.3517], ["O", 0.4053, 0.2929, 0.5685], ["Ge", 0.07, 0.8281, 0.114], ["O", 0.0991, 0.7952, 0.4322], ["O", 0.6441, 0.0157, 0.4589], ["Ta", 0.2869, 0.8807, 0.6647], ["O", 0.3225, 0.3588, 0.8174], ["O", 0.1458, 0.5723, 0.3335], ["O", 0.6472, 0.7905, 0.1882], ["O", 0.6663, 0.5695, 0.0773], ["O", 0.9894, 0.0735, 0.8972], ["O", 0.4708, 0.9139, 0.3233], ["Ta", 0.5543, 0.0579, 0.3249], ["O", 0.5678, 0.2058, 0.807], ["O", 0.9053, 0.4383, 0.4237], ["O", 0.3174, 0.7128, 0.3778], ["O", 0.2472, 0.9815, 0.3089], ["O", 0.4847, 0.6006, 0.2715], ["Ta", 0.716, 0.2072, 0.7441], ["Ta", 0.6787, 0.8549, 0.0389], ["Ta", 0.4753, 0.341, 0.8575], ["O", 0.9637, 0.6023, 0.8262], ["O", 0.6163, 0.7466, 0.4282], ["Ge", 0.8282, 0.104, 0.2514], ["O", 0.4346, 0.0975, 0.2019], ["O", 0.1158, 0.9522, 0.0417], ["Ge", 0.6173, 0.5986, 0.9357], ["O", 0.2651, 0.5162, 0.1726], ["Ge", 0.927, 0.3437, 0.3073], ["O", 0.9954, 0.3667, 0.8111], ["Ge", 0.1028, 0.5105, 0.1912], ["O", 0.0626, 0.3672, 0.2404], ["O", 0.4182, 0.8489, 0.5614], ["Ta", 0.6431, 0.513, 0.6429], ["O", 0.7043, 0.5546, 0.8103], ["O", 0.3553, 0.3818, 0.343], ["O", 0.81, 0.3686, 0.2077], ["O", 0.1836, 0.9508, 0.784], ["O", 0.2478, 0.7265, 0.9318], ["O", 0.545, 0.9134, 0.98], ["Ta", 0.1582, 0.3534, 0.772], ["O", 0.0368, 0.0133, 0.4126], ["O", 0.532, 0.4641, 0.9404], ["O", 0.4902, 0.6863, 0.932], ["Ta", 0.3342, 0.5445, 0.3145], ["Ta", 0.2772, 0.3381, 0.4848], ["Ge", 0.868, 0.0952, 0.9822], ["O", 0.8631, 0.9, 0.5314], ["O", 0.1641, 0.3486, 0.6106], ["O", 0.2442, 0.0019, 0.5588], ["O", 0.2181, 0.7376, 0.6297], ["O", 0.5177, 0.2057, 0.388]]}, "structure_after_r2scan": {"lattice_angstrom": [[11.708, -0.255, -0.01], [-0.255, 11.369, -0.119], [-0.01, -0.119, 11.536]], "sites_fractional": [["O", 0.8881, 0.7045, 0.4031], ["Ge", 0.736, 0.9717, 0.5656], ["Ta", 0.1614, 0.6598, 0.4858], ["Ge", 0.6078, 0.6792, 0.2897], ["O", 0.8337, 0.9624, 0.3093], ["O", 0.9776, 0.8434, 0.2227], ["O", 0.2752, 0.5168, 0.4865], ["Ge", 0.1828, 0.0435, 0.4332], ["Ge", 0.5534, 0.2918, 0.5117], ["O", 0.1016, 0.5188, 0.0349], ["O", 0.1884, 0.7628, 0.1916], ["O", 0.6429, 0.873, 0.6374], ["Ta", 0.3696, 0.1259, 0.0608], ["Ta", 0.1152, 0.6275, 0.9198], ["O", 0.9519, 0.5704, 0.1898], ["O", 0.8997, 0.1487, 0.1223], ["O", 0.4495, 0.2494, 0.9942], ["O", 0.7784, 0.3678, 0.7243], ["Ta", 0.3204, 0.8406, 0.2685], ["O", 0.3952, 0.8606, 0.7885], ["Ta", 0.8755, 0.4732, 0.8322], ["Ge", 0.8946, 0.5774, 0.481], ["O", 0.7965, 0.5738, 0.5944], ["O", 0.7994, 0.1883, 0.8908], ["O", 0.7789, 0.0707, 0.6777], ["O", 0.3369, 0.9998, 0.9565], ["O", 0.2201, 0.1644, 0.0501], ["O", 0.3848, 0.8335, 0.1194], ["O", 0.1812, 0.5152, 0.8134], ["Ta", 0.8013, 0.521, 0.1502], ["O", 0.0226, 0.7389, 0.0013], ["O", 0.7058, 0.7474, 0.9464], ["Ta", 0.9455, 0.8676, 0.3861], ["O", 0.7231, 0.5878, 0.2822], ["O", 0.7951, 0.9681, 0.0144], ["O", 0.5516, 0.645, 0.6359], ["O", 0.5455, 0.4093, 0.7159], ["Ta", 0.3959, 0.8198, 0.949], ["O", 0.8494, 0.466, 0.9869], ["O", 0.0321, 0.5842, 0.5471], ["O", 0.6125, 0.4346, 0.5021], ["O", 0.6748, 0.0766, 0.209], ["Ta", 0.1549, 0.0492, 0.918], ["O", 0.2123, 0.1963, 0.4264], ["O", 0.64, 0.2129, 0.5964], ["O", 0.1617, 0.1962, 0.8333], ["Ge", 0.5471, 0.78, 0.561], ["O", 0.8704, 0.2023, 0.3481], ["O", 0.4091, 0.2926, 0.5648], ["Ge", 0.077, 0.8253, 0.1165], ["O", 0.0964, 0.7924, 0.4337], ["O", 0.653, 0.0208, 0.4482], ["Ta", 0.2883, 0.8796, 0.6674], ["O", 0.3267, 0.3488, 0.8063], ["O", 0.1431, 0.5684, 0.3326], ["O", 0.6357, 0.7926, 0.1895], ["O", 0.6696, 0.5666, 0.0696], ["O", 0.9939, 0.0571, 0.907], ["O", 0.465, 0.9162, 0.3307], ["Ta", 0.5562, 0.0577, 0.3216], ["O", 0.5768, 0.2097, 0.8179], ["O", 0.8883, 0.4356, 0.4209], ["O", 0.313, 0.712, 0.376], ["O", 0.2442, 0.9769, 0.3103], ["O", 0.4759, 0.5998, 0.2661], ["Ta", 0.7179, 0.2091, 0.7444], ["Ta", 0.6717, 0.8661, 0.0461], ["Ta", 0.4761, 0.3413, 0.8535], ["O", 0.9744, 0.6044, 0.8204], ["O", 0.6081, 0.7427, 0.4281], ["Ge", 0.8246, 0.0947, 0.2441], ["O", 0.4392, 0.0968, 0.2011], ["O", 0.1302, 0.9512, 0.0506], ["Ge", 0.6176, 0.6065, 0.9345], ["O", 0.2552, 0.4984, 0.1752], ["Ge", 0.9114, 0.3426, 0.3022], ["O", 0.997, 0.3692, 0.8089], ["Ge", 0.0951, 0.5069, 0.1921], ["O", 0.0463, 0.3631, 0.2378], ["O", 0.4148, 0.8407, 0.5641], ["Ta", 0.6481, 0.5204, 0.6481], ["O", 0.7079, 0.5597, 0.8132], ["O", 0.3566, 0.3795, 0.3464], ["O", 0.7982, 0.3682, 0.2023], ["O", 0.1882, 0.9506, 0.787], ["O", 0.2499, 0.7308, 0.9344], ["O", 0.5441, 0.925, 0.984], ["Ta", 0.1601, 0.3515, 0.7752], ["O", 0.0392, 0.0114, 0.4223], ["O", 0.5228, 0.4747, 0.933], ["O", 0.4917, 0.6939, 0.9352], ["Ta", 0.3275, 0.5389, 0.3125], ["Ta", 0.2809, 0.3367, 0.4882], ["Ge", 0.873, 0.0973, 0.9798], ["O", 0.8566, 0.9015, 0.5237], ["O", 0.1698, 0.343, 0.615], ["O", 0.2494, 0.9983, 0.5596], ["O", 0.2135, 0.7353, 0.6327], ["O", 0.5301, 0.2093, 0.3846]]}, "run_times": ["r²SCAN and HSE06 on the channel's crystal in our DFT code (8 atoms): 55 s on 16 vCPUs (Intel Xeon).", "melt, quench and vibrations of the glass with PET-MAD, 6 runs (99 atoms): 1,919 to 2,270 s each on 4 vCPUs (AMD EPYC).", "r²SCAN relaxation of the glass in our DFT code, 6 runs (99 atoms): 188 to 647 s each on 16 vCPUs (AMD EPYC, Intel Xeon).", "levels of the glass in our DFT code, once with HSE06 and twice with dielectric-dependent PBE0, 6 runs (99 atoms): 262 to 554 s each on 16 vCPUs (AMD EPYC, Intel Xeon).", "melt and quench of the insulator on the channel with PET-MAD, 10 runs (236 atoms): 943 to 2,029 s each on 16 vCPUs (AMD EPYC).", "r²SCAN relaxation of the stack in our DFT code, 10 runs (236 atoms): 318 to 1,312 s each on 16 vCPUs (AMD EPYC, Intel Xeon)."]}